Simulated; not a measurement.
{"formula": "VO2", "space_group": "Pnma", "property": "a calculation that gave no result", "of": {"calculation": "a search for hops in a learned potential", "settings": {"ion": "O", "by": "interstitial"}}, "method": {"name": "a search for hops in a learned potential, for the crystal as relaxed in r²SCAN+U (U = 1 eV on V)", "program": "UPET 0.3.1, and the DFT code"}, "notes": ["The remaining notes are on the crystal's structure and ground state.", "A real form can lie above another if it is made at high pressure or temperature. DFT can also misrank two forms, as r²SCAN puts rutile above anatase, and hcp Co above bcc.", "r²SCAN+U can choose the wrong magnetic order, or give one to a crystal that really has none.", "A U can give moments to a compound with one d electron that really has none, as it does the metal SrVO₃, and VO₂, whose ions really pair."], "caution": "The crystal's structure or ground state is in some doubt; see the notes after the results.", "structure": {"cell": {"a": 9.178, "b": 3.014, "c": 4.659}, "sites": [["V", "4c", 0.1357, 0.25, 0.0287], ["O", "4c", 0.2747, 0.25, 0.714], ["O", "4c", 0.4623, 0.25, 0.3032]], "relaxed_in": "r²SCAN+U (U = 1 eV on V)", "starting_structure": "a calculated one from the Alexandria database"}, "ground_state": {"method": "r²SCAN+U", "program": "dft", "energy_above_hull_meV_per_atom": 55, "magnetic_order": "ferromagnetic"}, "notes_on_the_results": {"notes": ["No barrier is given for interstitial O, since the search in the learned potential failed to reach the saddle of a hop that may decide the barrier. So DFT had no sound path to calculate. The search ran in the learned potential PET-OMat, in a supercell of 72 atoms that repeats every 9.3 Å, with the crystal's lattice held. The interstitial and its saddles were then relaxed again in a cell of 288 atoms (15.9 Å), whose energies are given. The potential has no notion of charge. The interstitial can rest in several forms. Form A is at (0.17, 0.75, 0.27), with 3 V at 2.09 Å and 1 O at 1.46 Å. Form B, which is 0.05 eV higher, is a pair of O atoms 2.36 Å apart that share one O1 site. Form C, which is 0.36 eV higher, is at (0.07, 0.25, 0.36), with 1 V at 1.89 Å and 1 O at 1.39 Å. Form D, which is 0.53 eV higher, is at (0.42, 0.06, 0.14), with 1 V at 1.91 Å and 1 O at 1.38 Å. Energies are counted from the interstitial's lowest form. The interstitial's lowest hops are one from form A to form B, of 1.38 Å in the ac plane, with its saddle at 0.11 eV in the smaller cell; one from form B to form B, in which 3 atoms move together, by 1.62, 1.38 and 1.00 Å, at 0.59 eV; one from form C to form D, in which 2 atoms move together, by 1.26 and 0.99 Å, at 0.60 eV; one from form A to form B, in which 2 atoms move together, by 2.48 and 1.38 Å, at 1.09 eV; one from form A to form D, of 2.09 Å, at 1.22 eV. A saddle that is given only for the smaller cell couldn't be followed into the larger. Of 30 candidate hops, 12 were followed to a saddle, and 6 of those proved to be several hops in a row. The search dropped 8 of the 30 beforehand, for lying over about 5 eV halfway or for sliding to another resting place. As the potential relaxes them, without DFT, the hops that it followed to a saddle cross the crystal in the bc plane at 0.59 eV, which is at best an upper limit. That figure doesn't count as a value. Halfway along, and roughly relaxed by the potential in the smaller cell, 2 hops whose saddles weren't reached lie at 0.61 eV and 0.72 eV. The search broke down there, so that is no result. Their bands had their highest images at 25.32 eV and 21.93 eV when given up, which is no result either. Every barrier, place, length and energy here, but the perfect crystal's, comes from structures that the learned potential relaxed and DFT didn't. Fixed settings of the search for hops, unless a run says otherwise: BFGS relaxes the defect's forms to 0.015 eV/Å or for 150 steps, whichever comes first. Each hop is first relaxed halfway along, in up to 5 of the roomiest ways past the atoms in between. Only hops that may bear on a barrier, and a few more, get a band, by one of those ways. Another way gets one only if its middle lies below that band's top, so a lower way can be missed. A band starts with 5 to 9 images between its ends, and has springs of 1 eV/Å² and the improved tangent. FIRE moves it to 0.3 eV/Å or for 25 steps, and then, with its top image climbing and looser limits for the others, to 0.04 eV/Å or for 80 steps. A band that passes a resting place is split there. A top image that hasn't settled is then moved on its own, by BFGS. A hop is given up if its ends relax to other places, if over 0.12 eV/Å is left on its top image, or if an atom jumps over 2.2 Å between images. In a larger cell BFGS relaxes each form and saddle to 0.01 eV/Å or for 110 steps, with a saddle kept from moving along its unstable mode, or along its band if none is found. It counts as lost there if its fastest atom's distance to one of its 4 nearest neighbours changes by over 0.3 Å. Any band still running 120 minutes into the search is stopped, and so is any relaxation at 180 minutes. Fixed settings of the denser bands in PET-OMat: up to 12 hops that still have no saddle, and may decide the easiest path or the barrier that was asked for, get such bands from two starts, and keep the lower. Those have 7 to 35 images between their ends, whatever number the run has set, and springs of 5 eV/Å². FIRE moves them whole for up to 250 steps, and only then do their top images climb, by BFGS. They are given up 220 minutes into the search, and in this potential the search's other two limits on time are 180 minutes longer than usual. Within one search, any second potential only recalculates the energies, with no atom moved, and its figures aren't given here.", "The remaining notes are on the crystal's structure and ground state.", "The crystal lies 55 meV per atom above another structure of this formula, one from our own calculations in space group P2_1/c.", "Another structure of this formula, a measured one (COD 3000344) in space group P2_1/c, lies 46 meV per atom below the crystal."]}, "run_times": {"this_calculation": ["The learned potential PET-OMat, relaxations and nudged elastic bands for an interstitial's hops, then single points of the smaller cell in MACE-MPA-0 (73 atoms, at least 12 paths, minima and saddles relaxed again with 289 atoms): 4.2 h on 16 vCPUs (AMD EPYC)."]}}